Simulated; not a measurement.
{"formula": "W3Se4S2", "space_group": "P-6m2", "property": "point defect", "of": {"defect": "Sm on W's site", "site": ["W", "1a", 0, 0, 0]}, "method": {"name": "HSE06 supercell at one k-point, with the atoms held where r²SCAN+rVV10 left them after a search in PBEsol, and corrected for its size, with the 4f electrons of Sm held in the core, as many as Sm³⁺ has", "program": "VASP 6.6.1, with our DFT code for the band gap and the permittivities, and pydefect 0.10.1 for the correction", "known_error": "This sort of defect wasn't checked systematically, but donors' levels deeper than 0.1 eV were 0.3 eV from measured ones on average, and anion vacancies' 0.5 eV; any level at which the 4f shell of Sm gains or loses an electron is missing, and so is any charge that needs one."}, "notes": ["Charges from +1 to −1 were calculated, in a supercell of 81 atoms whose images lie 9.8 Å apart. There, at one mean-value k-point, away from Γ, VASP relaxed eleven defect structures with PBEsol, and then, with r²SCAN+rVV10, the best at each charge that the defect held. A relaxation stops, often at its first step in the second functional, once it is predicted to gain under 4 meV more in the first or 8 meV in the second, and that gain is counted. One that runs out of steps may have up to 50 meV left. The size correction (after Kumagai and Oba) uses a static permittivity of 5.3 to 13.9 by axis. Of two sites it is on the one that is lowest at a charge of −1, by 1.47 eV in PBEsol. Its other charges were started only there, and on another site its levels may differ.", "The 4f electrons of Sm are held in the core, so any band edge, level or trapping that they would bring is left out.", "No charge more negative than −1 was calculated, though it may reach one, so a level may be missing. This Sm has three valence electrons fewer than the W that it replaces, so the defect could take electrons as far as a charge of −3, and may well have further acceptor levels. Only the nearest neighbours are listed, so longer bonds may be left out.", "A shallow level's depth isn't the hybrid's own, since the model takes its mass and permittivity from the study in r²SCAN.", "The remaining notes are on the crystal's structure and ground state.", "With spin–orbit coupling a gap in r²SCAN+rVV10 is usually too narrow, so it needn't be nearer the real one than the gap without."], "caution": "Some of these results are doubtful; see the notes after them.", "structure": {"cell": {"a": 3.253, "c": 20.001}, "sites": [["W", "1a", 0, 0, 0], ["W", "2h", "1/3", "2/3", 0.3197], ["Se", "2g", 0, 0, 0.2356], ["Se", "2g", 0, 0, 0.4038], ["S", "2h", "1/3", "2/3", 0.0768]], "relaxed_in": "r²SCAN+rVV10", "starting_structure": "a calculated one from the Alexandria database"}, "values": {"host_band_gap_eV": 1.07, "stable_charges": [0, -1], "further_charges_may_be_stable": true, "transition_levels": [{"charges": "0/-1", "above_valence_band_eV": 0.11, "below_conduction_band_eV": 0.96, "kind": "shallow acceptor"}]}, "ground_state": {"method": "r²SCAN+rVV10", "program": "our DFT code", "energy_above_hull_meV_per_atom": 21, "magnetic_order": "none"}, "notes_on_the_results": {"notes": ["The perfect crystal gains by a distortion that a defect or a carrier set off in another calculation, so it is probably unstable at 0 K, and these numbers are for the undistorted form.", "VASP then ran HSE06 on three of the defect's structures and on the perfect cell, with the atoms held. Those are the states that were stable in r²SCAN or might become so, and the hybrid hasn't tested any other charge. The valence-band top is the perfect cell's highest level, moved by r²SCAN's step from its k-point to the true top, and the gap of 1.1 eV is HSE06's by our DFT code. These values leave out spin–orbit coupling, which narrows the ground state's gap by 0.14 eV.", "As the Fermi level rises through the gap, the defect's charge goes from 0 to −1. (0/−1) is shallow: no deeper state of its hole was found, and a hydrogen-like model with a calculated band mass of 0.81 free-electron masses binds it by roughly 0.11 eV. No positive state was found to be stable in the gap (though the crossing (+1/−1) lies only 0.07 eV inside the valence band).", "Counting from the valence-band top, the study from r²SCAN+rVV10's energies, in the same gap, has (0/−1) shallow, about 0.11 eV from the valence-band top by a hydrogen-like model.", "At a charge of −1, it has 6 S at 2.64 Å, where W had 6 S at 2.43 Å.", "The remaining notes are on the crystal's structure and ground state.", "At its size, the gap in r²SCAN+rVV10 is typically 20 to 40% too narrow, by our tests, and can be under half the real one."]}, "run_times": {"this_property": ["Our DFT code, r²SCAN single point, 2 runs (9 atoms): 12 s (98 k-points) and 19 s (288 k-points) on 4 vCPUs (AMD EPYC).", "Our DFT code, r²SCAN single point with band energies, 3 runs (9 atoms, 200 k-points): from 18 s (bands at 6 k-points) to 24 s (bands at 79 k-points) on 4 vCPUs (AMD EPYC), summing to 65 s.", "Our DFT code, HSE06 single point with band energies (9 atoms, 128 k-points, bands at 3 k-points): 1.8 min on 16 vCPUs (Intel Xeon).", "Our DFT code, HSE06 single point (9 atoms, 128 k-points): 55 s on 16 vCPUs (Intel Xeon).", "Our DFT code, r²SCAN single point with band energies (9 atoms, 162 k-points, bands at 4 k-points): 13 s on 4 vCPUs (Intel Xeon).", "Our DFT code, r²SCAN DFPT Γ-point phonons, permittivity and Born charges with their ground state (9 atoms, 200 k-points, further k-points of its own for the field's response): 65 s on 16 vCPUs (Intel Xeon).", "pydefect, finite-size charge corrections, 14 runs: 2 to 3 s each on 4 vCPUs, summing to 36 s.", "Its runs, timed or not, include those on the perfect crystal, and the semilocal search for the defect's structures."]}}